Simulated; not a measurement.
{"formula": "SmCdB5O10", "space_group": "P2_1/c", "property": "relaxed structure and formation energy", "method": {"name": "r²SCAN", "program": "our DFT code", "known_error": "On compounds of trivalent lanthanides with 4f in the core in our tests, it missed measured volumes by 1.5% and five formation enthalpies by 0.1 eV per atom on average. Its competing phases and elements may have used any of our builds. Put on one zero, their energies agreed within 0.13 meV per atom in nine of ten, but about one magnetic run in fifty ended in another state."}, "notes": ["A learned potential took the relaxation's first steps, and DFT finished it. No distortion of lower symmetry was looked for, except any that an order of spins or orbitals brings, so the crystal may be unstable against one.", "The hull is built from a list of measured and predicted phases of these elements, in the same method. Most of those were relaxed by a learned potential and then loosely by DFT, which in a few left the potential's cell as it was.", "A label such as B1 counts that element's sites, in the structure's order.", "Our list of phases has no other structure of this formula, so none was compared.", "Sm is calculated as trivalent, with its 4f electrons held in the core, so their moment and levels are left out. Its PAW file is pslibrary's, regenerated with an added f projector that was set by agreement with VASP.", "Holding 4f in the core leaves false steps in formation energy from one lanthanide to the next. In our tests against measurement, and relative to La₂O₃, the sesquioxides in plain r²SCAN are bound too weakly by 0.4 eV for each Pr, 0.25 for Nd and 0.1 for Sm, and too strongly by up to 0.1 for Tb to Er and 0.2 for Tm. Gd's and Lu's, with 4f in the valence, are 0.15 and 0.2 too weak on that scale. The steps are smaller in alloys. The energy above the hull mostly cancels these steps. A frozen 4f shell overstates the lanthanides' contraction. In our r²SCAN tests against measured cells, insulators' volumes were typically 2% too large with Pr or Nd and 1 to 2% too small with Dy to Tm, against 0.5% too large with Y, La or Lu. Sm's empty 4f level may really lie below the conduction band, and narrow the gap.", "The gap in r²SCAN is usually too narrow, unless a real 4f level lies inside it."], "structure": {"cell": {"a": 8.578, "b": 7.889, "c": 12.588, "beta": 130.53}, "sites": [["Sm", "4e", 0.0479, 0.1792, 0.2375], ["Cd", "4e", 0.4705, 0.5955, 0.8711], ["B", "4e", 0.077, 0.676, 0.5961], ["B", "4e", 0.1471, 0.6054, 0.9901], ["B", "4e", 0.2789, 0.0309, 0.0578], ["B", "4e", 0.3321, 0.5739, 0.2485], ["B", "4e", 0.4699, 0.1763, 0.9049], ["O", "4e", 0.0225, 0.733, 0.9747], ["O", "4e", 0.1041, 0.1155, 0.9256], ["O", "4e", 0.1257, 0.5611, 0.8776], ["O", "4e", 0.1855, 0.7058, 0.2192], ["O", "4e", 0.2164, 0.5317, 0.6372], ["O", "4e", 0.2904, 0.5327, 0.1178], ["O", "4e", 0.306, 0.0822, 0.7977], ["O", "4e", 0.333, 0.6183, 0.5128], ["O", "4e", 0.4139, 0.1683, 0.4191], ["O", "4e", 0.4585, 0.1387, 0.1484]], "relaxed_in": "r²SCAN", "before_relaxation": {"source": "a measured one from the Crystallography Open Database", "space_group": "P2_1/c", "cell": {"a": 8.588, "b": 7.882, "c": 12.604, "beta": 130.57}, "sites": [["Sm", "4e", 0.0464, 0.1755, 0.2365], ["Cd", "4e", 0.4713, 0.5964, 0.8715], ["B", "4e", 0.0765, 0.6767, 0.596], ["B", "4e", 0.1475, 0.606, 0.9895], ["B", "4e", 0.2793, 0.0308, 0.0588], ["B", "4e", 0.3314, 0.5733, 0.2475], ["B", "4e", 0.4694, 0.1771, 0.9042], ["O", "4e", 0.0212, 0.7333, 0.9736], ["O", "4e", 0.1051, 0.1151, 0.9266], ["O", "4e", 0.1257, 0.5633, 0.8766], ["O", "4e", 0.1844, 0.7042, 0.2186], ["O", "4e", 0.2177, 0.5322, 0.6387], ["O", "4e", 0.2906, 0.5319, 0.1169], ["O", "4e", 0.3043, 0.0832, 0.7963], ["O", "4e", 0.3329, 0.6186, 0.5125], ["O", "4e", 0.4135, 0.1671, 0.4193], ["O", "4e", 0.46, 0.1389, 0.1498]]}}, "values": {"formation_energy_eV_per_atom": -2.699, "energy_above_hull_meV_per_atom": 0, "band_gap_eV": 5.36, "gap_is_direct": false, "least_direct_gap_eV": 5.42, "density_g_per_cm3": 4.89, "volume_Å3_per_atom": 9.52, "magnetic_order_without_4f_moments": "none", "dimensions_of_bonding": 3, "is_polar": false, "nearest_neighbours_Å": {"B–O": 1.35, "Cd–O": 2.21, "Sm–O": 2.37}, "neighbours": {"Sm": "10 O at 2.37 to 2.97 Å [1 more O at 3.45 Å]", "Cd": "6 O at 2.21 to 2.45 Å", "B1, B3 and B4": "4 O at 1.45 to 1.50 Å", "B2 and B5": "3 O at 1.35 to 1.39 Å", "O1 and O7": "2 B at 1.37 to 1.46 Å (121 to 122° apart) and 1 Sm at 2.43 to 2.62 Å", "O2": "2 B at 1.47 and 1.49 Å (122° apart) and 2 Sm at 2.64 and 2.80 Å", "O3": "1 B at 1.35 Å and 2 Sm at 2.37 and 2.39 Å", "O4": "2 B at 1.48 and 1.50 Å (123° apart), 1 Sm at 2.40 Å and 1 Cd at 2.45 Å", "O5": "2 B at 1.48 and 1.49 Å (126° apart), 1 Cd at 2.31 Å and 1 Sm at 2.97 Å", "O6 and O10": "2 B at 1.36 to 1.48 Å (124 to 127° apart) and 1 Cd at 2.21 to 2.24 Å", "O8": "2 B at 1.37 and 1.50 Å (121° apart) and 1 Sm at 2.73 Å", "O9": "1 B at 1.37 Å, 2 Cd at 2.21 and 2.31 Å and 1 Sm at 2.40 Å"}, "shortest_distances_of_other_pairs_Å": {"Sm–B": 2.77, "Cd–Cd": 3.31, "Sm–Cd": 3.57}, "lowest_mixture_of_other_formulas": [{"formula": "SmB3O6", "space_group": "Pnma", "share_of_atoms": 0.588, "formation_energy_eV_per_atom": -2.986, "structure_is_from": "the Materials Project"}, {"formula": "CdB4O7", "space_group": "Pbca", "share_of_atoms": 0.235, "formation_energy_eV_per_atom": -2.412, "structure_is_from": "the Materials Project"}, {"formula": "Cd2B2O5", "space_group": "P-1", "share_of_atoms": 0.176, "formation_energy_eV_per_atom": -2.055, "structure_is_from": "the Materials Project"}], "energy_above_that_mixture_meV_per_atom": -12}, "measured": ["Measured at an unlisted temperature: a = 8.588 Å, b = 7.882 Å, c = 12.604 Å and β = 130.57° (Wiesch and Bluhm, Acta Crystallographica C, 1997; COD 2006829). The relaxed volume is 0.1% smaller. In the measured cell, the relaxed fractional coordinates put every atom within 0.04 Å of its measured place."], "notes_on_the_results": {"notes": ["Through its 10 O, Sm shares edges with 2 Sm, 1 Cd and 5 B, and corners with 2 Cd and 7 B. Through its 6 O, Cd shares edges with 1 Sm, 1 Cd and 2 B, and corners with 2 Sm and 6 B. Through its 3 to 4 O, each B shares edges with 0 to 2 Sm and 0 to 1 Cd, and corners with 1 to 2 Sm, 0 to 2 Cd and 2 to 4 B (B–O–B 121 to 127°).", "The formation energy is relative to rhombohedral Sm, hcp Cd, α-rhombohedral B and O₂ molecules.", "The SmB₃O₆ in the mixture lies 16 meV per atom below a measured form, which is in space group C2/c (COD 1510947).", "The relaxed crystal is itself among the listed phases, one from the Materials Project, and the Materials Project or the COD lists a sample in its space group.", "No moments survive from a start with parallel spins.", "The band gap is indirect, from the zone-boundary point k = (0.5, 0.5, 0) to Γ. The least direct gap lies at Γ. Here k is in the reciprocal axes of the conventional cell."]}, "run_times": {"relaxation_and_ground_state": ["The learned potential PET-OMat, first guess at the structure, which DFT may not use (68 atoms): 28 s on 4 vCPUs (AMD EPYC).", "Our DFT code, r²SCAN single point, 2 runs (68 atoms): 21 s (3×3×3 k-mesh, spin-polarised) and 27 s (75 k-points) on 16 vCPUs (AMD EPYC).", "Our DFT code, r²SCAN relaxation (68 atoms, 3×3×3 k-mesh, 6 steps): 24 s on 16 vCPUs (AMD EPYC).", "Our DFT code, r²SCAN single point with band energies, 2 runs (68 atoms, 3×3×3 k-mesh): 27 s (bands at 32 k-points) and 46 s (bands at 69 k-points) on 16 vCPUs (AMD EPYC).", "Together these used 41 vCPU-minutes."]}}